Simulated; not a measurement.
{"formula": "Ag4AuSb", "space_group": "Pm", "property": "Bader charges", "method": {"name": "r²SCAN, with Bader's analysis of the density", "program": "our DFT code", "known_error": "In our tests on over 100 crystals, our DFT code's and VASP's mean charges of an element differed by 0.01 e in the median, and by about 0.3 e at most, in perchlorates, where our DFT code's match a calculation with all the electrons."}, "notes": ["Sites are numbered by element in the order of the structure's list, and are given only where an element's atoms differ by 0.05 e or more.", "A Bader charge is not an oxidation state: in a salt it's usually smaller, and in an alloy it also counts how the atoms share the space.", "Our own script averages the atoms' charges, and gives any maximum of the density on a bond between two like atoms of a non-metal or metalloid to those atoms.", "Electrons between the atoms, as in an electride, count as an atom's unless the density has a maximum there.", "The values leave out spin–orbit coupling.", "The remaining notes are on the crystal's structure and ground state.", "The crystal's structure is within 0.1 Å of space group Amm2."], "values": {"mean_charges_e": {"Ag": 0.08, "Au": -0.33, "Sb": -0.01}, "charges_of_unlike_sites_e": {"Ag1": 0.08, "Ag2": 0.05, "Ag3": 0.13, "Ag4": 0.07}, "mean_basin_volumes_Å3": {"Ag": 17.6, "Au": 20.2, "Sb": 23.3}}, "structure": {"cell": {"a": 3.036, "b": 4.755, "c": 8.022, "beta": 100.43}, "sites": [["Ag", "1a", 0, 0, 0], ["Ag", "1a", 0.3056, 0, 0.6314], ["Ag", "1b", 0.1064, 0.5, 0.2161], ["Ag", "1b", 0.756, 0.5, 0.5257], ["Au", "1a", 0.6531, 0, 0.3162], ["Sb", "1b", 0.4218, 0.5, 0.8589]], "relaxed_in": "r²SCAN", "starting_structure": "a calculated one from the Alexandria database"}, "ground_state": {"method": "r²SCAN", "program": "our DFT code", "energy_above_hull_meV_per_atom": 89, "magnetic_order": "none"}, "run_times": {"this_property": ["Our DFT code, r²SCAN single point with Bader charges (6 atoms, 780 k-points): 74 s on 4 vCPUs (AMD EPYC)."]}}